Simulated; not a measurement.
{"formula": "TlAgMgF6", "space_group": "P4_2nm", "property": "refractive index and optical absorption", "method": {"name": "r²SCAN by independent particles, moved to HSE06's gap, without excitons, local fields, phonons or spin–orbit coupling", "program": "dft", "known_error": "In our tests on 54 crystals with direct gaps over 1.2 eV, it missed the refractive index measured below the gap by 3% on average, while Abbe numbers were about a quarter too high, and absorption near the edge was often only half the measured."}, "notes": ["The onsets share the error of HSE06's gap. In our tests on 80 compounds of Cu or Ag, HSE06 missed the measured gap by 0.35 eV on average, and was usually too narrow.", "In our tests on five halides of Tl or Pb, HSE06's gap with the coupling was 0.4 to 1.0 eV narrower than the measured one.", "The remaining notes are on the crystal's structure and ground state.", "r²SCAN puts Cu's and Ag's filled d levels too high, so such a compound's gap is typically 1 to 2 eV too narrow, and can close."], "caution": "Some of these results are doubtful; see the notes after them.", "structure": {"cell": {"a": 5.084, "c": 10.063}, "sites": [["Tl", "2a", 0, 0, 0], ["Ag", "2a", 0, 0, 0.3299], ["Mg", "2a", 0, 0, 0.663], ["F", "4c", 0.1748, 0.1748, 0.8204], ["F", "4c", 0.2004, 0.2004, 0.5248], ["F", "4c", 0.2243, 0.2243, 0.1464]], "relaxed_in": "r²SCAN", "starting_structure": "a calculated one from the Alexandria database"}, "values": {"refractive_index_at_long_wavelengths": 1.61, "electronic_permittivity": 2.6, "refractive_index_at_589_nm": 1.67, "refractive_index_at_589_nm_by_polarisation": {"across c": 1.66, "along c": 1.68}, "birefringence_at_long_wavelengths": 0.023, "birefringence_at_589_nm": 0.018, "abbe_number": null, "onset_of_direct_absorption_at_1_per_μm_eV": 2.6, "onset_above_band_gap_eV": 0.42, "onset_of_direct_absorption_at_10_per_μm_eV": 3.46, "direct_absorption_at_589_nm_per_μm": 0, "efficiency_of_an_ideal_solar_cell_0.5_μm_thick_by_direct_absorption_percent": 9.0}, "ground_state": {"method": "r²SCAN", "program": "dft", "energy_above_hull_meV_per_atom": 47, "magnetic_order": "none"}, "notes_on_the_results": {"notes": ["Every transition is moved up by 1.43 eV, which makes the least direct gap 2.41 eV, as in HSE06. The band gap in HSE06 is 2.19 eV, and without phonons nothing is absorbed between the two.", "The transition across r²SCAN's least direct gap, at Γ, is forbidden or nearly so: its Kane energy 2|p|²/m is under 0.01 eV. No transition at that point up to 3.0 eV higher has a mean Kane energy of 1 eV.", "The polarisations' onsets lie close together: their spread, from where one reaches 1 per μm to where all do, is 0.03 eV.", "Up to 9 eV, the mean ε₂, smoothed by 0.1 eV, has 5 peaks, of which the lowest in energy and the most prominent are 1.4 at 3.6 eV, 1.2 at 6.8 eV, 1.4 at 7.6 eV and 1.8 at 8.7 eV.", "The mean index rises by 0.0900 from 656 to 486 nm, for an Abbe number of 7.4, which doesn't count, since the crystal absorbs at or near those wavelengths.", "Sunlight (AM1.5G) offers 10.9 mA/cm² above the band gap of 2.19 eV, of which a film 500 nm thick on a mirror, with no reflection at its front, absorbs 5.2 by direct transitions. With only the radiative loss of a perfect absorber with that gap, a film's efficiency would be 9.0%. That is as uncertain as the absorption near the edge.", "The shift exceeds the gap that it corrects, so the strength of the absorption near the edge is uncertain. If p, d or f levels of Tl form a band edge, spin–orbit coupling mixes them, which can brighten a weak or forbidden transition, though not one that parity forbids.", "Spin–orbit coupling, which is left out, narrows the least direct gap by 0.06 eV, and may move the onsets by as much."]}, "run_times": {"this_property": ["HSE06 single point (18 atoms, 64 k-points): 35 s on 16 vCPUs (Intel Xeon).", "r²SCAN single point with independent-particle optics (18 atoms, 128 k-points, 140 bands, k·p interpolation between the k-points): 1.9 min on 4 vCPUs (Intel Xeon).", "r²SCAN single point with independent-particle optics (18 atoms, 128 k-points, 1 k-point for the optics, 24 empty bands): 59 s on 4 vCPUs (Intel Xeon).", "Together these used 21 vCPU-minutes."]}}